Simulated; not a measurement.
{"formula": "ZrTaW4", "space_group": "F-43m", "property": "plasma frequency and Fermi velocity", "method": {"name": "r²SCAN", "program": "The DFT code and BoltzTraP2 26.3.1", "known_error": "In our tests on 28 metals, its plasma frequencies missed the measured ones by 13% in the median and were mostly too high, most of all in the magnets Fe and FeSn, at 1.7 and 2.6 times the measured."}, "notes": ["BoltzTraP2 interpolated the bands from 73 irreducible k-points. The sums over the Fermi surface are at 300 K, without spin–orbit coupling. The plasma frequency is Drude's, unscreened. All electrons are taken to have one mean free path λ, which isn't calculated. Correlations that make electrons heavier are left out."], "structure": {"cell": {"a": 7.539}, "sites": [["Zr", "4a", 0, 0, 0], ["Ta", "4c", 0.25, 0.25, 0.25], ["W", "16e", 0.6249, 0.6249, 0.6249]], "relaxed_in": "r²SCAN", "starting_structure": "a calculated one from the Alexandria database"}, "values": {"plasma_frequency_eV": 5.01, "rms_fermi_velocity_1e5_m_per_s": 6.39, "resistivity_times_mean_free_path_1e-16_ohm_m2": 13.1}, "ground_state": {"method": "r²SCAN", "program": "dft", "energy_above_hull_meV_per_atom": 78, "magnetic_order": "none"}, "notes_on_the_results": {"notes": ["On their own k-mesh, these sums have 0.42 states per eV and atom at the Fermi level."]}, "run_times": {"this_property": ["r²SCAN single point with band energies, 3 runs (6 atoms, 432 k-points): from 14 s (bands at 35 k-points) to 55 s (bands at 320 k-points) on 4 vCPUs (Intel Xeon), summing to 84 s.", "BoltzTraP2, band interpolation and Boltzmann transport, 2 runs (6 atoms, 3 bands): 12 s (35 irreducible k-points) and 12 s (73 irreducible k-points) on 4 vCPUs (AMD EPYC).", "Together these used 7.2 vCPU-minutes."]}}